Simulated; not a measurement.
{"formula": "Ba2Pd2Ga3", "space_group": "C2/m", "property": "orbital make-up of the electronic states", "method": {"name": "r²SCAN, with Löwdin's projections of the states", "program": "our DFT code", "known_error": "In our tests on 61 crystals, our DFT code and VASP agreed within 0.05 eV on a centre and 1 point on a share nine times in ten, but another choice of orbitals often changes a share by 10 to 60% of itself, and typically moves a centre by 0.1 eV, or by 0.3 for an early metal's d and 0.7 for a metal's p."}, "notes": ["Our DFT code projects the states on free atoms' orbitals, made orthogonal by Löwdin's method, and our own script averages over energy, so counts and shares are approximate.", "A shell's centre is the mean energy of the middle 80% of its filled states, over all its element's atoms, and its marks are the means around their 10% and 90% points. Its count includes its share of the bonds, so a formally empty shell has one too.", "Energies are from the Fermi level, and states are counted down to −12 eV, or −17 for Ba 5p, Ga 4s and Ga 4p. A shell may have gaps between its marks, so its centre is a mean and needn't be a level. Weight in a distant band can pull a mark far out, and the centre too.", "Densities of states are of both spins, and are converged to about 5%, except beside narrow peaks and in dips. Those at the Fermi level are averaged over about 0.1 eV, so beside a steep edge they take in its tail.", "The rest of the states lies in shells that aren't named, such as most elements' outer s, or in no orbital, as between the atoms. Most metals' empty p shells aren't projected on, so their neighbours' counts and shares take in part of that weight.", "The empty d shell of Ba is projected on for the shares, and not for the counts.", "The d shell of Ba is wide enough to take in part of the neighbours' states, so its weight at the Fermi level can be too high.", "These states are calculated without spin–orbit coupling, which would split Ba 5p."], "structure": {"cell": {"a": 11.948, "b": 4.177, "c": 7.938, "beta": 122.38}, "sites": [["Ba", "4i", 0.3676, 0, 0.2454], ["Pd", "4i", 0.3763, 0, 0.7973], ["Ga", "2a", 0, 0, 0], ["Ga", "4i", 0.1602, 0, 0.4351]], "relaxed_in": "r²SCAN", "starting_structure": "a calculated one from the Alexandria database"}, "values": {"filled_shells": {"Ba 5p": {"electrons_per_atom": 5.9, "centre_eV": -14.06, "lower_mark_eV": -14.7, "upper_mark_eV": -13.5}, "Pd 4d": {"electrons_per_atom": 9.4, "centre_eV": -3.29, "lower_mark_eV": -4.6, "upper_mark_eV": -2.2}, "Ga 4s": {"electrons_per_atom": 1.3, "centre_eV": -6.18, "lower_mark_eV": -8.5, "upper_mark_eV": -1.6}, "Ga 4p": {"electrons_per_atom": 2.4, "centre_eV": -2.57, "lower_mark_eV": -7.4, "upper_mark_eV": -0.3}}, "states_at_the_fermi_level_per_eV_per_atom": 0.5, "mean_states_per_eV_per_atom_in_ranges_from_the_fermi_level": {"−1.5 to 0 eV": 0.47, "−0.3 to 0 eV": 0.54, "0 to 0.3 eV": 0.45, "0 to 1.5 eV": 0.57}, "shares_at_the_fermi_level_percent": {"Ga 4p": 47, "Ba 5d": 28, "Pd 4d": 13, "Ga 4s": 3, "the rest": 8}, "states_at_the_fermi_level_per_eV_per_atom_of_its_element": {"Ba 5d": 0.49, "Pd 4d": 0.22, "Ga 4s": 0.039, "Ga 4p": 0.55}}, "ground_state": {"method": "r²SCAN", "program": "our DFT code", "energy_above_hull_meV_per_atom": 51, "magnetic_order": "none"}, "notes_on_the_results": {"notes": ["Within 1.5 eV of the Fermi level the density of states, per eV and atom and averaged over about 0.1 eV, is highest (0.69) at +0.85 eV. Within 1.5 eV of the Fermi level it is lowest (0.32) at −1.25 eV."]}, "run_times": {"this_property": ["Our DFT code, r²SCAN single point with density of states, 2 runs (7 atoms, 10×10×10 k-mesh, 18×18×18 k-mesh for the density of states): 70 to 83 s each on 16 vCPUs (AMD EPYC).", "Of these, the runs added for the analysis of the shells (methods run: r²SCAN) used 19 vCPU-minutes.", "Of these, the runs added for the analysis of the Fermi level (methods run: r²SCAN) used 22 vCPU-minutes.", "A calculation may also rest on runs that weren't added for it."]}}